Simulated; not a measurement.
{"capacitor": "A film of polar (Pca2₁) Hf₀.₅Zr₀.₅O₂ (001), 8 cation planes thick, at the polar bulk's lattice, between W(110) electrodes, with 1 O removed for each outermost cation at the top face", "model": "It's a periodic stack at 0 K, which starts as one domain with abrupt, coherent interfaces, though the search may move their outermost anions. One slab of the electrode joins the film's top to the next image's bottom, which shorts the capacitor. The cell's area is 79.2 Å², each plane has 6 of the film's cations, and the electrodes are strained onto it. The alloy is one ordered arrangement, with the same composition in every layer, so its gap can differ from a random alloy's. Unless a change is named, the film starts stoichiometric, with each face ending in half of a plane of O, one for each outermost cation. Polarisation is counted from the cubic fluorite's, with every O kept between its two planes of cations.", "method": "Plane-wave PAW DFT in VASP 6.6.1 at 520 eV, with 2 irreducible k-points, Gaussian smearing of 0.15 eV and no spin. For each face the learned potential PET-MAD proposed structures, from a basin-hopping search of the registry and the outermost atoms' places, at one orientation of the electrode. Where it found several low ones, they were ranked by three DFT steps each, in a film of 6 cation planes whose middle was held as in the bulk. The whole stack's atoms and its third cell vector were then relaxed in r²SCAN+rVV10, with PET-MAD proposing the steps. Every other method is a single point on that structure. A barrier is the distance from the Fermi level to the film's band edge, extrapolated to its outermost cations along the straight line of the electrostatic potential at its middle's atoms, whose slope is the field. In a polar (001) fluorite that line is fitted with a tail from each face, which falls to 31% a plane, so its field is the one that the middle would have without the faces' distortions. r²SCAN+rVV10's edges are those of a crystal that repeats the film's middle, on a Γ-centred mesh and without spin–orbit coupling. Each other method's edges are those, moved by its difference from r²SCAN+rVV10 in the bulk. r²SCAN+rVV10, PBEsol, LDA and RPBE, whose gaps are too small, are each self-consistent in the whole stack, as is TASK, whose gap is wider. The values with HSE06's edges keep r²SCAN+rVV10's potential and Fermi level in the stack. The polarisation is the Berry phase of the crystal that repeats the middle, and the displacement field adds the electrons' response to the film's field, by PBEsol's optical permittivity. A layer's offset is null where it lacks a fifth or more of the bulk's anions. A contact is a pair within 1.2 times the sum of its covalent radii, and isn't a bond where anions lie between two metals.", "known_errors": "These ideal interfaces miss our marks against measured ones, which are rough, oxidised and full of defects. Our 52 barriers with HSE06's edges are a mean of 0.6 eV (28%) off, counting three that we couldn't calculate as wholly wrong, and their changes between electrodes 0.47 eV (94%), with 71% of signs right. In GaN the Fermi level always came out too near the valence band, by up to 1.2 eV. In our own tests, HSE06 in the whole stack differed from its edges alone by a mean of 0.15 eV, and by up to 0.7 (25%). An electrode twice as thick moved two stacks' barriers by up to 0.07 eV (3%), and Quantum ESPRESSO matched VASP's PBEsol barriers to a mean of 0.01 eV (under 1%). The barriers' changes on switching also miss our mark. Eight are a mean of 0.7 eV (130%) from measured ones, which is worse than guessing no change. SrRuO₃'s screening length on BaTiO₃ is 2.1 and 3.4 times two measured ones. An electrode twice as thick moved two stacks' changes by 0.05 eV (14 and 10%). The four built-in voltages that we checked against measurements were a mean of 1.3 V (about 190%) off, and two had the wrong sign. These energies have no measured values to be checked against. Faces of nearly the same energy can have very different barriers, and the search can miss a lower one. Between HfO₂, Hf₀.₅Zr₀.₅O₂ and ZrO₂ on one electrode, beyond the usual shift between those films, 30% of the barriers differed by over 0.25 eV (14% of their mean), and the worst by 2.5 eV, which can reverse the change on switching. So such a difference may come from the face that was found, and not from the film or electrode.", "numerical_checks": {"polarised_upwards": "The relaxation took 8 DFT points, and left a largest force of 0.023 eV/Å. With the faces' tails fitted, r²SCAN+rVV10's voltage across the film, as the top's barrier less the bottom's, is -0.86 V, where a plain line gives -0.90. A single point with spin ended with no moment over 0.05 µB. A finer k-mesh moves PBEsol's barriers by up to 0.021 eV (0.5% of its gap), and the voltage across the film from -0.731 to -0.739 V (by 1%).", "polarised_downwards": "The relaxation took 14 DFT points, and left a largest force of 0.024 eV/Å. With the faces' tails fitted, r²SCAN+rVV10's voltage across the film, as the top's barrier less the bottom's, is -0.62 V, where a plain line gives -0.41. A single point with spin, repeated with a tighter tolerance as it hadn't settled, kept some moments, but changed the energy by under 0.005 eV a cell, which is too little to tell whether the stack is magnetic. A finer k-mesh moves PBEsol's barriers by up to 0.006 eV (0.1% of its gap), and the voltage across the film from -0.577 to -0.575 V (by 0%)."}, "the_film's_bulk": {"lattice": "stress-free", "atoms_in_its_cell": 12, "that_cell's_r²SCAN+rVV10_edges_A": [5.245, 5.035, 5.057], "angles_deg": [90.0, 90.0, 90.0], "gaps_eV": {"r²SCAN+rVV10": 4.59, "PBEsol": 4.03, "LDA": 3.97, "RPBE": 4.14, "TASK": 5.33, "HSE06": 5.75}, "the_polar_phase's_r²SCAN+rVV10_polarisation_across_the_film_uC_per_cm2": 54.7, "its_PBEsol_optical_permittivity": 5.22}, "the_electrodes": {"crystal": "bcc W", "face": "W(110)", "r²SCAN+rVV10_bulk_a_b_c_A": [3.153, 3.153, 3.153], "principal_strains_to_fit_the_film_percent": [2.1, 0.3], "atomic_planes": 5, "atoms_in_its_first_plane": {"W": 11}}, "on_switching": {"about": "Each polarity has its own lowest interfaces, so these include any change in their bonding or registry, which a real electrode may not follow. The effective screening length is ε₀ times the barrier's change over the displacement field's, and is negative where that bonding outweighs the imperfect screening.", "the_bottom_electrode": {"electron_barrier_with_the_polarisation_pointing_away_less_towards_it_eV": {"r²SCAN+rVV10": -0.71, "PBEsol": -0.64, "LDA": -0.63, "RPBE": -0.65, "TASK": -0.79, "the_methods_agree_in_sign": "yes", "PBEsol_on_a_finer_k-mesh": -0.62}, "r²SCAN+rVV10_effective_screening_length_A": -0.06}, "the_top_electrode": {"electron_barrier_with_the_polarisation_pointing_away_less_towards_it_eV": {"r²SCAN+rVV10": 0.95, "PBEsol": 0.79, "LDA": 0.77, "RPBE": 0.84, "TASK": 1.14, "the_methods_agree_in_sign": "yes", "PBEsol_on_a_finer_k-mesh": 0.79}, "r²SCAN+rVV10_effective_screening_length_A": 0.081}, "built-in_voltage_as_the_top's_electron_barrier_less_the_bottom's_interpolated_to_no_displacement_field_V": {"r²SCAN+rVV10": -0.76, "PBEsol": -0.67, "LDA": -0.66, "RPBE": -0.69, "TASK": -0.88, "the_methods_agree_in_sign": "yes"}, "mean_of_the_two_electron_barriers_upwards_less_downwards_eV": {"r²SCAN+rVV10": -0.83, "PBEsol": -0.72, "LDA": -0.7, "RPBE": -0.75, "TASK": -0.96, "the_methods_agree_in_sign": "yes"}, "energy_polarised_upwards_less_downwards_J_per_m2": {"r²SCAN+rVV10": 0.51, "PBEsol": 0.43, "LDA": 0.41, "RPBE": 0.5, "the_methods_agree_in_sign": "yes", "PBEsol_on_a_finer_k-mesh": 0.43}, "r²SCAN+rVV10_voltage_on_the_top_electrode_that_would_make_both_equally_stable_to_first_order_V": -0.49}, "what_the_change_does": {"about": "These are against the same capacitor with no change. The changed face was searched afresh, so they include any change in its reconstruction or registry, which can outweigh a small change's own effect. The O goes to O₂ at 0 K, with no zero-point energy or correction of the molecule's binding.", "without_the_change": "It stays polar, with 107% of the bulk's polarisation across its middle.", "polarised_upwards": {"outcome": "It stays polar, with 81% of the bulk's polarisation across its middle.", "shift_of_the_top's_electron_barrier_eV": {"r²SCAN+rVV10": -1.54, "PBEsol": -1.34, "LDA": -1.32, "RPBE": -1.39, "TASK": -1.78, "the_methods_agree_in_sign": "yes"}, "energy_of_the_change_eV_for_each_atom_removed": {"r²SCAN+rVV10": 4.93, "PBEsol": 4.6, "LDA": 5.05, "RPBE": 4.06, "the_methods_agree_in_sign": "yes", "PBEsol_on_a_finer_k-mesh": 4.6}}, "polarised_downwards": {"outcome": "It stays polar, with 110% of the bulk's polarisation across its middle.", "shift_of_the_top's_electron_barrier_eV": {"r²SCAN+rVV10": -0.12, "PBEsol": -0.11, "LDA": -0.12, "RPBE": -0.1, "TASK": -0.13, "the_methods_agree_in_sign": "yes"}, "energy_of_the_change_eV_for_each_atom_removed": {"r²SCAN+rVV10": 4.51, "PBEsol": 4.24, "LDA": 4.71, "RPBE": 3.64, "the_methods_agree_in_sign": "yes", "PBEsol_on_a_finer_k-mesh": 4.25}}}, "polarised_upwards": {"outcome": "It stays polar, with 81% of the bulk's polarisation across its middle.", "between_the_outermost_cation_planes_A": 17.53, "barriers_at_the_bottom_and_top_eV": {"HSE06's edges on r²SCAN+rVV10's line-up": {"for_electrons": [1.78, 0.92], "for_holes": [3.96, 4.82]}, "r²SCAN+rVV10": {"for_electrons": [1.36, 0.5], "for_holes": [3.22, 4.08]}, "PBEsol": {"for_electrons": [1.13, 0.4], "for_holes": [2.88, 3.61]}, "LDA": {"for_electrons": [1.08, 0.37], "for_holes": [2.87, 3.59]}, "RPBE": {"for_electrons": [1.2, 0.43], "for_holes": [2.93, 3.7]}, "TASK": {"for_electrons": [1.64, 0.62], "for_holes": [3.67, 4.69]}, "PBEsol_on_a_finer_k-mesh": {"for_electrons": [1.15, 0.41], "for_holes": [2.85, 3.59]}}, "upward_field_in_the_film_MV_per_cm": {"r²SCAN+rVV10": -4.9, "PBEsol": -4.2, "LDA": -4.1, "RPBE": -4.4, "TASK": -5.8}, "r²SCAN+rVV10_in_the_middle": {"upward_polarisation_of_its_structure_at_no_field_uC_per_cm2": 44.6, "upward_displacement_field_uC_per_cm2": 42.3, "strain_across_the_film_percent": 0.3}, "r²SCAN+rVV10_cation_planes_from_the_bottom": {"height_A": [0.0, 2.5, 5.04, 7.58, 10.11, 12.65, 15.21, 17.53], "cations'_offset_above_their_layer's_anions_A": [null, 0.23, 0.24, 0.24, 0.24, 0.24, 0.23, null], "that_offset_in_the_bulk_A": [0.29, 0.29, 0.29, 0.29, 0.29, 0.29, 0.29, 0.29], "states_at_the_Fermi_level_per_eV_and_cation": [0.13, 0.009, 0.00057, 0.0001, 0.00056, 0.007, 0.058, 0.43], "nearest_phase_of_each_pair_of_neighbouring_layers": ["polar upwards", "polar upwards", "polar upwards", "polar upwards", "polar upwards", "polar upwards", "polar upwards, but distorted"], "cations'_mean_Bader_charge_e": [2.42, 2.67, 2.67, 2.67, 2.67, 2.67, 2.64, 1.89]}, "r²SCAN+rVV10_interfaces": {"bottom": {"outermost_cations_to_the_electrode's_first_plane_A": 2.76, "that_plane's_buckling_A": 0.23, "outermost_non-metals'_heights_beyond_those_cations_A": {"O": [1.07, 1.14, 1.17, 1.32, 1.34, 1.45]}, "contacts_from_the_film_to_the_electrode": [{"pair": "O–W", "per_nm2": 18.9, "shortest_and_mean_A": [2.08, 2.18]}, {"pair": "Zr–W", "per_nm2": 13.9, "shortest_and_mean_A": [2.91, 3.37]}, {"pair": "Hf–W", "per_nm2": 15.1, "shortest_and_mean_A": [2.92, 3.49]}], "Bader_charge_of_the_electrode's_nearer_half_e_per_nm2": 2.96, "outermost_non-metals'_mean_Bader_charges_e": {"O": -1.26}, "search": "PET-MAD relaxed 192 structures, and DFT tried 4. In J/m² over the chosen one they had 0.00, 0.04, 0.20, 0.16 in r²SCAN+rVV10, roughly, and 0.00, 0.04, 0.13, 0.14 on PET-MAD."}, "top": {"outermost_cations_to_the_electrode's_first_plane_A": 2.42, "that_plane's_buckling_A": 0.24, "contacts_from_the_film_to_the_electrode": [{"pair": "Zr–W", "per_nm2": 17.7, "shortest_and_mean_A": [2.7, 3.28]}, {"pair": "Hf–W", "per_nm2": 17.7, "shortest_and_mean_A": [2.72, 3.3]}], "the_film_is_reconstructed_here": "Its atoms under the outermost cations lie up to 0.7 Å from the bulk's sites.", "Bader_charge_of_the_electrode's_nearer_half_e_per_nm2": -5.04, "search": "Of 192 structures relaxed on PET-MAD, no other was distinct and low enough to try in DFT."}}, "r²SCAN+rVV10_structure": {"formula": "O90Hf24Zr24W55", "cell_A": [[5.245, 0.0, 0.0], [0.005, 15.105, 0.0], [0.061, 5.863, 31.506]], "only_these_atoms_are_printed": "those from 0.7 Å inside the outermost cations' planes to 3.7 Å outside", "atoms_x_y_z_A": "W 3.45 3.07 -2.88; W 0.69 4.57 -2.87; W 2.16 11.36 -2.86; W 4.99 10.05 -2.81; W 3.92 0.51 -2.80; W 2.49 8.52 -2.71; W 1.57 14.24 -2.70; W 1.01 1.78 -2.69; W 3.03 5.82 -2.67; W 0.06 7.14 -2.66; W 4.46 12.67 -2.65; O 1.41 9.98 -1.45; O 4.23 8.72 -1.34; O 3.39 14.23 -1.32; O 0.71 3.34 -1.17; O 3.32 4.26 -1.14; O 0.60 13.38 -1.07; Zr 2.47 12.68 -0.05; Zr 2.44 2.61 -0.04; Hf 5.08 4.93 -0.04; Hf 5.11 15.07 0.00; Zr 2.60 7.54 0.02; Hf 5.15 10.04 0.11; O 0.84 6.60 0.68; Hf 2.56 5.11 17.47; Hf 2.29 0.16 17.50; Hf 2.38 10.10 17.51; Zr 5.03 7.57 17.56; Zr 4.93 12.39 17.57; Zr 5.19 2.50 17.58; W 2.09 2.17 19.84; W 0.72 10.42 19.88; W 3.08 11.79 19.90; W 5.05 0.74 19.91; W 3.61 9.02 19.92; W 1.25 7.64 19.93; W 3.99 6.29 19.94; W 1.52 4.94 19.99; W 4.38 3.59 20.00; W 2.73 14.49 20.07; W 0.30 13.14 20.09"}}, "polarised_downwards": {"outcome": "It stays polar, with 110% of the bulk's polarisation across its middle.", "between_the_outermost_cation_planes_A": 17.54, "barriers_at_the_bottom_and_top_eV": {"HSE06's edges on r²SCAN+rVV10's line-up": {"for_electrons": [2.49, 1.87], "for_holes": [3.3, 3.92]}, "r²SCAN+rVV10": {"for_electrons": [2.06, 1.44], "for_holes": [2.56, 3.18]}, "PBEsol": {"for_electrons": [1.77, 1.2], "for_holes": [2.28, 2.86]}, "LDA": {"for_electrons": [1.72, 1.13], "for_holes": [2.29, 2.87]}, "RPBE": {"for_electrons": [1.85, 1.27], "for_holes": [2.32, 2.9]}, "TASK": {"for_electrons": [2.43, 1.76], "for_holes": [2.92, 3.6]}, "PBEsol_on_a_finer_k-mesh": {"for_electrons": [1.78, 1.2], "for_holes": [2.28, 2.86]}}, "upward_field_in_the_film_MV_per_cm": {"r²SCAN+rVV10": -3.5, "PBEsol": -3.3, "LDA": -3.3, "RPBE": -3.3, "TASK": -3.9}, "r²SCAN+rVV10_in_the_middle": {"upward_polarisation_of_its_structure_at_no_field_uC_per_cm2": -60.0, "upward_displacement_field_uC_per_cm2": -61.6, "strain_across_the_film_percent": -0.3}, "r²SCAN+rVV10_cation_planes_from_the_bottom": {"height_A": [0.0, 2.49, 4.99, 7.51, 10.03, 12.56, 15.09, 17.54], "cations'_offset_above_their_layer's_anions_A": [null, -0.32, -0.32, -0.32, -0.31, -0.31, -0.3, null], "that_offset_in_the_bulk_A": [-0.29, -0.29, -0.29, -0.29, -0.29, -0.29, -0.29, -0.29], "states_at_the_Fermi_level_per_eV_and_cation": [0.19, 0.0075, 0.00051, 5.1e-05, 9.6e-05, 0.0011, 0.014, 0.33], "cations'_mean_Bader_charge_e": [2.28, 2.66, 2.67, 2.67, 2.67, 2.67, 2.66, 2.16]}, "r²SCAN+rVV10_interfaces": {"bottom": {"outermost_cations_to_the_electrode's_first_plane_A": 2.55, "that_plane's_buckling_A": 0.34, "outermost_non-metals'_heights_beyond_those_cations_A": {"O": [0.29, 0.33, 0.42, 0.45, 0.51, 0.89]}, "contacts_from_the_film_to_the_electrode": [{"pair": "O–W", "per_nm2": 8.8, "shortest_and_mean_A": [2.03, 2.1]}, {"pair": "Zr–W", "per_nm2": 15.1, "shortest_and_mean_A": [2.81, 3.25]}, {"pair": "Hf–W", "per_nm2": 15.1, "shortest_and_mean_A": [2.84, 3.3]}], "Bader_charge_of_the_electrode's_nearer_half_e_per_nm2": -0.13, "outermost_non-metals'_mean_Bader_charges_e": {"O": -1.26}, "search": "PET-MAD relaxed 192 structures, and DFT tried 4. In J/m² over the chosen one they had 0.00, 0.08, 0.11, 0.12 in r²SCAN+rVV10, roughly, and 0.00, 0.07, 0.09, 0.11 on PET-MAD."}, "top": {"outermost_cations_to_the_electrode's_first_plane_A": 2.6, "that_plane's_buckling_A": 0.15, "contacts_from_the_film_to_the_electrode": [{"pair": "Hf–W", "per_nm2": 16.4, "shortest_and_mean_A": [2.76, 3.39]}, {"pair": "Zr–W", "per_nm2": 15.1, "shortest_and_mean_A": [2.79, 3.34]}], "Bader_charge_of_the_electrode's_nearer_half_e_per_nm2": -3.76, "search": "Of 192 structures relaxed on PET-MAD, no other was distinct and low enough to try in DFT."}}, "r²SCAN+rVV10_structure": {"formula": "Hf24Zr24O90W55", "cell_A": [[5.245, 0.0, 0.0], [0.005, 15.105, 0.0], [-0.542, -1.137, 31.476]], "only_these_atoms_are_printed": "those from 0.7 Å inside the outermost cations' planes to 3.7 Å outside", "atoms_x_y_z_A": "W 4.85 7.13 -2.73; W 2.53 5.78 -2.71; W 1.47 11.27 -2.60; W 3.58 0.28 -2.58; W 0.67 1.65 -2.58; W 1.06 14.01 -2.57; W 3.79 12.63 -2.56; W 1.92 8.48 -2.47; W 4.39 9.93 -2.42; W 0.22 4.48 -2.40; W 2.99 2.99 -2.39; O 3.66 14.02 -0.89; O 1.02 14.09 -0.51; O 1.78 8.47 -0.45; O 4.36 9.60 -0.42; O 0.38 4.47 -0.33; O 3.00 3.21 -0.29; Zr 2.30 0.44 -0.08; Hf 5.01 12.65 0.00; Zr 2.43 10.34 0.01; Hf 4.95 2.58 0.01; Zr 2.37 5.13 0.02; Hf 5.11 7.77 0.04; O 1.78 14.39 16.86; O 4.44 3.61 16.92; O 1.78 4.39 16.98; Hf 0.07 0.18 17.50; Zr 2.68 2.68 17.52; Hf 5.22 10.34 17.55; Zr 2.67 12.69 17.56; Zr 2.62 7.75 17.57; Hf 0.02 5.32 17.57; W 0.51 12.88 20.08; W 1.91 4.66 20.11; W 3.46 11.46 20.11; W 4.76 3.27 20.13; W 3.96 8.73 20.15; W 1.43 7.38 20.15; W 4.28 6.03 20.15; W 1.12 10.09 20.16; W 2.84 14.30 20.16; W 2.36 1.93 20.18; W 5.25 0.53 20.23"}}, "run_times": ["r²SCAN+rVV10 relaxation of the film's bulk crystal in VASP (12 atoms): 974 s on 32 vCPUs (AMD EPYC).", "r²SCAN+rVV10, PBEsol, LDA, RPBE, TASK band edges of the film's bulk crystal in VASP (12 atoms): 110 s on 32 vCPUs (AMD EPYC).", "HSE06 band edges of the film's bulk crystal in VASP (12 atoms): 2,856 s on 32 vCPUs (AMD EPYC).", "r²SCAN+rVV10 Berry phases and PBEsol optical permittivity of the film's bulk crystal in VASP (12 atoms): 1,084 s on 32 vCPUs (AMD EPYC).", "r²SCAN+rVV10 relaxation of an electrode's bulk crystal in VASP (2 atoms): 181 s on 16 vCPUs (AMD EPYC).", "r²SCAN+rVV10 relaxation and single points of a molecule in VASP (2 atoms): 313 s on 16 vCPUs (AMD EPYC).", "search for an interface's structure with the learned potential PET-MAD, 4 runs (121 to 127 atoms): 468 to 656 s each on 32 vCPUs (AMD EPYC, Intel Xeon).", "first relaxation of a capacitor with the learned potential PET-MAD, 10 runs (163 to 199 atoms): 20 to 67 s each on 8 vCPUs (AMD EPYC, Intel Xeon).", "r²SCAN+rVV10 relaxation of a capacitor in VASP, with steps from PET-MAD, 11 runs (163 to 199 atoms): 1,349 to 6,960 s each on 32 vCPUs (AMD EPYC, Intel Xeon).", "r²SCAN+rVV10 single point of a capacitor in VASP, with Bader charges by critic2, 3 runs (193 to 199 atoms): 1,434 to 2,313 s each on 32 vCPUs (AMD EPYC, Intel Xeon).", "PBEsol, LDA, RPBE single points of a capacitor in VASP, 3 runs (193 to 199 atoms): 1,369 to 1,621 s each on 32 vCPUs (AMD EPYC, Intel Xeon).", "PBEsol single point of a capacitor in VASP, 3 runs (193 to 199 atoms): 1,001 to 2,415 s each on 32 vCPUs (AMD EPYC, Intel Xeon).", "r²SCAN+rVV10 single point of a capacitor with spin in VASP, 3 runs (193 to 199 atoms): 2,469 to 4,481 s each on 32 vCPUs (AMD EPYC).", "TASK single point of a capacitor in VASP, 3 runs (193 to 199 atoms): 1,244 to 2,053 s each on 32 vCPUs (AMD EPYC).", "r²SCAN+rVV10 band edges and Berry phase of a crystal that repeats the film's middle in VASP, 3 runs (12 atoms): 81 to 142 s each on 32 vCPUs (AMD EPYC).", "tighter r²SCAN+rVV10 single point of a capacitor with spin in VASP, 2 runs (193 to 199 atoms): 3,642 to 4,264 s each on 32 vCPUs (AMD EPYC)."]}